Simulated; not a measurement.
{"formula": "C30H34", "space_group": "P-1", "property": "relaxed structure and formation energy", "method": {"name": "r²SCAN+rVV10", "program": "dft", "known_error": "On molecular and organic crystals with hydrogen in our tests, none with a Hubbard U, it put 14 formation energies 0.1 eV per atom below their measured enthalpies, and made volumes 5% too small, on average. Its competing phases and elements may have used any of our builds. Put on one zero, their energies agreed within 0.13 meV per atom in nine of ten, but about one magnetic run in fifty ended in another state."}, "notes": ["The hull is built from a list of measured and predicted phases of these elements, in the same method. Most of those were relaxed by a learned potential and then loosely by DFT, which in a few left the potential's cell as it was.", "The formation energy leaves out zero-point energy, which matters with so much hydrogen.", "The cohesive energy is relative to free atoms, and not to free molecules.", "An organic compound can lie far above the hull and still keep, since its bonds change only over high barriers.", "The groups are judged by their atoms' distances, and leave out bonds to metals.", "A label such as C1 counts that element's sites, in the structure's order.", "The formation energy is relative to graphite and H₂ molecules.", "Our list of phases has no other structure of this formula, so none was compared."], "caution": "Some of these results are doubtful; see the notes after them.", "values": {"formation_energy_eV_per_atom": -0.026, "energy_above_hull_meV_per_atom": 145, "cohesive_energy_eV_per_atom": 4.88, "band_gap_eV": 1.7, "gap_is_direct": false, "least_direct_gap_eV": 1.73, "density_g_per_cm3": 1.2, "volume_Å3_per_atom": 8.54, "magnetic_order": "none", "covalent_groups_of_non_metals_per_formula_unit": {"C30H34": 1}, "dimensions_of_bonding": 0, "is_polar": false, "nearest_neighbours_Å": {"C–H": 1.08, "C–C": 1.21}, "neighbours": {"C1, C4 and C5": "3 C at 1.41 to 1.43 Å", "C2, C3, C6 and C7": "1 H at 1.08 Å and 2 C at 1.37 to 1.42 Å (C–C–C 120 to 121°)", "C8 and C9": "2 C (1 at 1.21 and 1 at 1.41 to 1.45 Å) (176 to 178° apart)", "C10, C11, C12, C14 and C15": "2 H at 1.09 to 1.10 Å (106 to 107° apart) and 2 C at 1.45 to 1.53 Å (C–C–C 112 to 113°)", "C13": "3 H at 1.09 Å and 1 C at 1.52 Å", "H1, H2, H3, H4, H5, H6, H7, H8, H9, H10, H11, H12, H13, H14, H15, H16 and H17": "1 C at 1.08 to 1.10 Å"}, "lowest_mixture_of_other_formulas": [{"formula": "CH4", "space_group": "I-43m", "share_of_atoms": 0.664, "formation_energy_eV_per_atom": -0.258, "structure_is_from": "the Materials Project"}, {"formula": "C", "share_of_atoms": 0.336}], "energy_above_that_mixture_meV_per_atom": 145}, "measured": ["Measured at an unlisted temperature: a = 7.787 Å, b = 9.244 Å, c = 9.353 Å, α = 108.87°, β = 107.82° and γ = 95.67° (Cui et al., Organic letters, 2006; COD 1505870). The relaxed volume is 7.7% smaller. In the measured cell, the relaxed fractional coordinates put every atom but H within 0.11 Å of its measured place, and every H within 0.28 Å. A measured place of H is often rough, above all where it was found with X-rays, which hardly see H and put it too near the atom that it is bonded to.", "Measured: volume 9.24 Å³/atom (296 K, diffraction).", "Measured: volume 9.25 Å³/atom (293 K, diffraction)."], "structure": {"cell": {"a": 7.402, "b": 9.107, "c": 9.128, "alpha": 108.46, "beta": 107.4, "gamma": 94.6}, "sites": [["C", "2i", 0.0005, 0.471, 0.1439], ["C", "2i", -0.0017, 0.4376, 0.2849], ["C", "2i", 0.0649, 0.7121, 0.7263], ["C", "2i", 0.0642, 0.6563, 0.012], ["C", "2i", 0.0645, 0.6262, 0.155], ["C", "2i", 0.1275, 0.8378, 0.8796], ["C", "2i", 0.127, 0.8105, 0.0185], ["C", "2i", 0.129, 0.7519, 0.3084], ["C", "2i", 0.1857, 0.8625, 0.438], ["C", "2i", 0.2555, 0.0017, 0.5866], ["C", "2i", 0.3214, 0.149, 0.5547], ["C", "2i", 0.3941, 0.2945, 0.7109], ["C", "2i", 0.4309, 0.2612, 0.1993], ["C", "2i", 0.4534, 0.443, 0.6804], ["C", "2i", 0.4816, 0.4094, 0.1651], ["H", "2i", 0.0484, 0.5344, 0.4022], ["H", "2i", 0.0673, 0.7349, 0.6172], ["H", "2i", 0.1411, 0.023, 0.6402], ["H", "2i", 0.1751, 0.9564, 0.8871], ["H", "2i", 0.1748, 0.9067, 0.1364], ["H", "2i", 0.2007, 0.1679, 0.4629], ["H", "2i", 0.281, 0.3114, 0.7662], ["H", "2i", 0.3036, 0.2633, 0.2367], ["H", "2i", 0.3312, 0.4594, 0.5872], ["H", "2i", 0.3751, 0.9819, 0.6794], ["H", "2i", 0.3574, 0.4235, 0.0722], ["H", "2i", 0.4027, 0.1545, 0.0916], ["H", "2i", 0.4349, 0.1284, 0.5009], ["H", "2i", 0.4032, 0.6028, 0.8879], ["H", "2i", 0.4313, 0.5722, 0.3725], ["H", "2i", 0.4498, 0.7477, 0.7006], ["H", "2i", 0.5168, 0.2752, 0.8011]], "relaxed_in": "r²SCAN+rVV10", "before_relaxation": {"source": "a measured one from the Crystallography Open Database", "space_group": "P-1", "cell": {"a": 7.787, "b": 9.244, "c": 9.353, "alpha": 108.87, "beta": 107.82, "gamma": 95.67}, "sites": [["C", "2i", 0.0024, 0.4728, 0.1412], ["C", "2i", 0.003, 0.4398, 0.2798], ["C", "2i", 0.0574, 0.7072, 0.7313], ["C", "2i", 0.0631, 0.6547, 0.0122], ["C", "2i", 0.0645, 0.6262, 0.1521], ["C", "2i", 0.1219, 0.8332, 0.8831], ["C", "2i", 0.1244, 0.8077, 0.0183], ["C", "2i", 0.1303, 0.7541, 0.3059], ["C", "2i", 0.1866, 0.8623, 0.432], ["C", "2i", 0.2584, 0.0022, 0.5823], ["C", "2i", 0.3202, 0.1493, 0.5551], ["C", "2i", 0.391, 0.2949, 0.7085], ["C", "2i", 0.4295, 0.2631, 0.1935], ["C", "2i", 0.4505, 0.4429, 0.6828], ["C", "2i", 0.4825, 0.4106, 0.1652], ["H", "2i", 0.0459, 0.5212, 0.3805], ["H", "2i", 0.0565, 0.7255, 0.639], ["H", "2i", 0.163, 0.0176, 0.6289], ["H", "2i", 0.1627, 0.9341, 0.8901], ["H", "2i", 0.1671, 0.8917, 0.1171], ["H", "2i", 0.2168, 0.1649, 0.4762], ["H", "2i", 0.2945, 0.3086, 0.7539], ["H", "2i", 0.3276, 0.2702, 0.2309], ["H", "2i", 0.347, 0.4567, 0.6027], ["H", "2i", 0.3624, 0.9851, 0.6594], ["H", "2i", 0.3761, 0.4227, 0.0863], ["H", "2i", 0.3942, 0.1741, 0.0941], ["H", "2i", 0.4172, 0.1344, 0.5104], ["H", "2i", 0.4209, 0.6009, 0.8802], ["H", "2i", 0.4512, 0.5702, 0.3605], ["H", "2i", 0.4669, 0.7485, 0.7265], ["H", "2i", 0.4952, 0.2796, 0.7867]]}}, "notes_on_the_results": {"notes": ["DFT reaches this structure both by itself and after a learned potential has taken the relaxation's first steps. No distortion of lower symmetry was looked for, except any that an order of spins or orbitals brings, so the crystal may be unstable against one.", "Its volume ends 8% smaller than in the measured structure from which it began. The calculation leaves out thermal and zero-point expansion.", "The strongest bonds, judged by their lengths, form separate C₃₀H₃₄ groups, and the shortest contact between those is H–H at 2.18 Å. Between atoms other than H it is C–C at 3.55 Å.", "No moments survive from a start with parallel spins.", "The band gap is indirect, from the zone-boundary point k = (0, 0.5, −0.5) to Γ. The least direct gap lies at Γ. Here k is in the reciprocal axes of the conventional cell.", "In our tests on crystals of molecules, so narrow a gap in r²SCAN+rVV10 was typically 25 to 40% narrower than HSE06's, which may itself be too narrow."]}, "run_times": {"relaxation_and_ground_state": ["The learned potential PET-MAD, first guess at the structure, which DFT may not use (64 atoms): 38 s on 4 vCPUs (Intel Xeon).", "r²SCAN+rVV10 single point, 2 runs (64 atoms, 16 k-points, spin-polarised): 10 to 12 s each on 16 vCPUs (Intel Xeon).", "r²SCAN+rVV10 relaxation, 5 runs (64 atoms): from 10 s (12 k-points, 7 steps) to 27 s (16 k-points, 14 steps) on 16 vCPUs (Intel Xeon), summing to 83 s.", "r²SCAN+rVV10 single point with band energies, 2 runs (64 atoms, 3×3×3 k-mesh): 22 s (bands at 59 k-points) and 25 s (bands at 106 k-points) on 16 vCPUs (Intel Xeon).", "Together these used 43 vCPU-minutes."]}}